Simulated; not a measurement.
{"subject": "Segregation of As to the coincidence interface of Cu(111) with N-terminated TiN(111)", "series": ["Guests at the coincidence interface of Cu(111) with N-terminated TiN(111), in which the guest changes", "As at the interfaces of Cu (fcc), in which the other material or the faces that meet changes"], "method": "Plane-wave PAW r²SCAN, at a cutoff of 510 eV, with no spin–orbit coupling, zero-point energy or entropy. The periodic cell has 147 sites and one guest for every 0.66 nm² of the interface, 8.8 Å from its images. Its size is fixed, and its second interface, whose atoms are held, is 14.0 Å away across the Cu. The learned potential PET-MAD proposed forms at the interface from 19 starts. r²SCAN relaxed 4 of those forms, mostly the likeliest to be lowest. The perfect crystal, in a cell of 108 sites, was searched likewise. The starts had the guest both on sites and in holes, and an atom that it replaces goes to the perfect crystal. A guest beside a vacancy wasn't tried, and a large one may lie lower there. Nor was it tried on the sites of the TiN or inside that, where it may lie lower. Relaxations ran to 0.015 eV/Å, looser than the program's default, on 6 k-points with a Gaussian smearing of 0.25 eV. Each energy is a single point on 36 k-points, at a smearing of 0.15 eV, with a search for lower electronic states, extrapolated to no smearing. In those the program solves a few k-points and interpolates to the rest, which isn't its default, and the search's trials take a coarser mesh. The other cells' meshes are about as dense. The other methods are such single points on r²SCAN's lowest structures, scaled to their own volume of Cu: PBEsol (480 eV, lengths × 0.9964) and RPBE (480 eV, lengths × 1.0269). Neighbours are an element's atoms up to 1.25 times as far as its nearest. A segregation energy is a form's energy less that of the guest's lowest form in the perfect crystal, so a negative one means that the interface binds it. Whether the guest would dissolve or precipitate isn't tested.", "known_errors": "In our tests on 6 cases at interfaces, twice the area moved the lowest segregation energy by 0.04 eV on average (8% of the mean size, and at most 0.11 eV), and the change in the work of separation by 0.07 eV on average (8% of the mean size, and at most 0.18 eV). Harder searches on other potentials found a form over 0.05 eV lower, in the bulk or at the interface, in none of 20 random cases, and on the faces in 4 of 20. None of those tests had a compound wire or SiO2. ", "lab_check": "Too few measurements could be compared to pass or fail our segregation energies at interfaces. Against the only one, a loosely measured enthalpy at Al's interface with Al₂O₃, r²SCAN bound the guest too weakly, by 57% of the measured size.", "clean_interface": {"method": "r²SCAN", "surface_cells_of_wire_and_partner": [4, 3], "angle_between_their_shortest_lattice_vectors_deg": 30.0, "wire_strain_percent": 0, "partner_principal_strains_percent": [-2.4, -2.4], "wire_thickness_A": 14.0, "partner_thickness_A": 8.9, "wire_atoms_in_a_full_layer": 12, "wire_atoms_added_at_the_interface": 0, "wires_outer_layers": [{"atoms": 12, "spacing_from_the_partners_first_layer_A": 1.69}], "pairs_across_the_interface": {"Cu-N": {"shortest_A": 1.9, "within_2.44_A": {"pairs_per_nm2": 31.6, "mean_A": 2.13}}, "Cu-Ti": {"shortest_A": 2.81, "within_3.5_A": {"pairs_per_nm2": 27.1, "mean_A": 3.06}}}, "work_of_separation_J_m2": 2.07, "work_of_parting_one_layer_within_the_wire_J_m2": 3.47, "found_by": "learned potentials' searches over translations and the number of the wire's atoms, with the lowest forms relaxed in r²SCAN. The orientation and termination were chosen, and the interface was kept sharp."}, "in_the_perfect_crystal": [{"form": "in place of Cu", "r²SCAN": {"site_without_the_guest": {"neighbours": "12 Cu at a mean 2.53 Å", "Voronoi_volume_A3": 11.4}, "guest_to_neighbours_A": {"Cu": [2.57, 2.57, 2.57, 2.57, 2.57, 2.57, 2.57, 2.57, 2.57, 2.57, 2.57, 2.57]}, "guest_Voronoi_volume_A3": 12.0, "largest_move_of_the_host_A": 0.04, "guest_Bader_charge_e": -0.37}}], "at_the_interface": [{"form": "in place of Cu, 2.9 Å from the plane", "such_places_per_nm2": 13.55, "r²SCAN": {"site_without_the_guest": {"neighbours": "12 Cu at a mean 2.52 Å", "Voronoi_volume_A3": 11.4}, "guest_to_neighbours_A": {"Cu": [2.44, 2.54, 2.54, 2.54, 2.55, 2.56, 2.57, 2.57, 2.59, 2.59, 2.61, 2.61]}, "guest_Voronoi_volume_A3": 11.8, "largest_move_of_the_host_A": 0.06, "guest_Bader_charge_e": -0.36, "segregation_energy_eV": 0.12}}, {"form": "in place of Cu, 2.9 Å from the plane (the roomiest site)", "such_places_per_nm2": 4.52, "r²SCAN": {"site_without_the_guest": {"neighbours": "12 Cu at a mean 2.53 Å", "Voronoi_volume_A3": 11.5}, "guest_to_neighbours_A": {"Cu": [2.55, 2.55, 2.55, 2.55, 2.55, 2.55, 2.57, 2.57, 2.57, 2.61, 2.61, 2.62]}, "guest_Voronoi_volume_A3": 12.0, "largest_move_of_the_host_A": 0.05, "guest_Bader_charge_e": -0.35, "segregation_energy_eV": 0.2}}, {"form": "in place of Cu, 1.0 Å from the plane (the tightest site)", "such_places_per_nm2": 4.52, "r²SCAN": {"site_without_the_guest": {"neighbours": "1 N at a mean 1.90 Å and 9 Cu at a mean 2.50 Å", "Voronoi_volume_A3": 10.6}, "guest_to_neighbours_A": {"N": [1.91], "Cu": [2.49, 2.49, 2.49, 2.52, 2.52, 2.52, 2.58, 2.58, 2.58]}, "guest_Voronoi_volume_A3": 11.0, "largest_move_of_the_host_A": 0.06, "guest_Bader_charge_e": 0.11, "segregation_energy_eV": 0.23}}, {"form": "in place of Cu, 0.8 Å from the plane", "such_places_per_nm2": 13.55, "r²SCAN": {"site_without_the_guest": {"neighbours": "2 N at a mean 2.17 Å, 9 Cu at a mean 2.53 Å and 3 Ti at a mean 3.28 Å", "Voronoi_volume_A3": 10.9}, "guest_off_that_site_A": 0.5, "guest_to_neighbours_A": {"Cu": [2.34, 2.35, 2.36, 2.49, 2.55, 2.56, 2.57, 2.6, 2.62], "N": [2.66, 2.69, 3.3]}, "guest_Voronoi_volume_A3": 11.8, "largest_move_of_the_host_A": 0.24, "guest_Bader_charge_e": -0.15, "segregation_energy_eV": 0.71}}], "lowest_form": {"segregation_energy_eV": {"r²SCAN": 0.12, "PBEsol": 0.07, "RPBE": 0.09}, "agreement": "The methods agree on the sign. In r²SCAN, PBEsol and RPBE the guest prefers the bulk. They span 0.05 eV, or 42% of the largest."}, "cohesion": {"method": "The cell is parted between its two materials by 13 Å of vacuum, with a dipole correction, and relaxed. The change in the work of separation is the guest's energy on the faces less that in its lowest form at the interface (Rice and Wang's measure), so a positive one strengthens it and a negative one embrittles it. This is ideal brittle parting, with no plasticity, and it matters only as far as the guest gathers there. r²SCAN relaxed 4 of the potential's forms on the faces. The two materials stay joined at the cell's second interface.", "lab_check": "This sort missed its lab check, of the sign of a guest's effect on adhesion. With the guest in the lowest form that counted on either face, r²SCAN (in some cases r²SCAN+rVV10) had the right sign in 12 of 13 cases where it lowers a measured adhesion, and in 6 of 11 where it raises one (3 of 11 before we found values on oxides' faces unsound, and stopped counting them). With the guest kept on the wire's face those were 9 of 13 and 9 of 11. Most of the measurements are loose, and a bare face can be far more reactive than a real one.", "with_the_guest_on_the_face_of_the_wire": {"form": "in place of Cu, 0.3 Å beyond the outermost plane of the face of Cu", "r²SCAN": {"site_without_the_guest": {"neighbours": "9 Cu at a mean 2.52 Å"}, "guest_to_neighbours_A": {"Cu": [2.55, 2.55, 2.55, 2.55, 2.55, 2.55, 2.7, 2.7, 2.71]}, "largest_move_of_the_host_A": 0.04, "guest_Bader_charge_e": -0.44, "change_in_work_function_eV": -0.1, "segregation_energy_eV": -1.31}, "change_in_work_of_separation_eV_per_guest": {"r²SCAN": -1.42, "PBEsol": -1.25, "RPBE": -1.09}, "at_this_coverage": {"r²SCAN": {"J_m2": -0.34, "percent_of_the_clean_work": -16.5}}, "agreement": "The methods agree on the sign. In r²SCAN, PBEsol and RPBE it lowers the work of this parting, which isn't the easiest. They span 0.33 eV, or 23% of the largest."}, "with_the_guest_on_the_face_of_the_other_material": {"form": "added, 1.1 Å beyond the outermost plane of the face of TiN", "r²SCAN": {"guest_to_neighbours_A": {"N": [1.9, 1.9, 1.9]}, "largest_move_of_the_host_A": 0.23, "guest_Bader_charge_e": 1.59, "change_in_work_function_eV": -1.83, "segregation_energy_eV": -1.47}, "change_in_work_of_separation_eV_per_guest": {"r²SCAN": -1.58, "RPBE": -1.11}, "at_this_coverage": {"r²SCAN": {"J_m2": -0.38, "percent_of_the_clean_work": -18.4}}}}, "structure": {"about": "The lowest form at the interface, relaxed in r²SCAN, in Å, from the guest outwards. The interface is normal to z.", "cell": [[7.585, 4.379, 0.0], [-7.585, 4.379, 0.0], [0.0, 0.0, 22.909]], "atoms": "As 0.00 0.00 0.00; Cu -1.27 -0.71 1.96; Cu 2.54 0.02 0.00; Cu 1.27 -2.20 0.06; Cu 1.26 2.21 0.00; Cu -0.01 -1.47 -2.08; Cu -1.29 0.75 -2.07; Cu 1.28 0.75 -2.10; Cu -1.29 2.22 0.06; Cu -1.31 -2.23 0.00; Cu -2.59 0.02 0.00; Cu -0.03 1.48 2.14; Cu 1.30 -0.73 2.14; Cu 2.53 -1.46 -2.07; Cu -2.56 -1.46 -2.07; Cu -0.02 -2.91 2.12; Cu -0.01 2.95 -2.07; Cu 2.52 1.50 2.13; Cu -2.57 1.50 2.12; N 1.25 0.74 3.71; N -1.28 -0.72 3.84; Cu 3.78 -0.71 1.96; Cu -0.02 -4.36 0.00; Cu 1.26 -3.63 -2.06; Cu 3.77 -2.19 0.00; Cu 3.77 2.20 0.05; Cu 1.25 -0.72 -4.13; Cu 3.79 0.74 -2.06; Cu -1.27 -0.72 -4.13; Cu -0.01 1.47 -4.12; Cu -3.78 -0.72 2.10; Cu 2.50 -2.93 2.10; Cu -3.81 0.74 -2.07; N 1.25 -2.17 3.72; N -1.28 2.20 3.72; Ti -0.43 0.75 4.80; Cu -0.01 -2.91 -4.12; Cu 5.05 0.00 0.00; Cu 2.52 1.48 -4.12; Cu -2.54 1.47 -4.12; Cu -5.06 0.01 0.00; Ti 2.09 -0.71 4.80; Ti -0.43 -2.18 4.80; N -1.28 -3.63 3.71; N -3.81 0.75 3.71; N 3.78 -0.72 3.85; Cu 2.52 -2.91 -4.13; Cu 5.05 -1.45 -2.06; Cu 3.79 -0.71 -4.13; Cu 5.03 1.46 2.10; Cu -2.54 -2.91 -4.13; Cu -5.06 -1.45 -2.06; Cu -3.80 -0.71 -4.13; Ti 2.09 2.20 4.80; Ti -2.97 -0.71 4.79; N -3.81 -2.17 3.72; Ti -0.44 3.67 4.79; Ti -2.96 2.20 4.80; N 0.41 -0.72 6.12; Cu -0.01 0.01 -6.19; N 0.40 2.20 6.11; N -2.12 0.74 6.11; Cu 1.25 -2.18 -6.17; Cu -6.33 -0.72 1.95; Cu 2.51 0.01 -6.19; Cu -1.28 2.20 -6.17; Cu 6.31 0.73 -2.08; Cu 1.25 2.20 -6.19; Cu -1.28 -2.18 -6.19; Cu -2.54 0.02 -6.19; Ti 4.62 0.75 4.79; Cu 6.32 -0.72 2.10; N 2.93 0.75 6.11; N -2.12 -2.18 6.11; N 2.93 -2.18 6.11; N 0.40 -3.63 6.11; Ti -5.49 0.75 4.80; N -6.34 -0.71 3.85; Ti 1.25 0.74 7.34; Ti -1.28 -0.71 7.34; Cu 3.78 -2.18 -6.18; Cu -0.02 -4.37 -6.18; Cu -3.81 -2.18 -6.17; Cu 6.31 -0.72 -4.13; Cu -6.33 -0.72 -4.13; N -4.65 -0.72 6.11; Ti 1.25 -2.17 7.34; Ti -1.28 2.20 7.34; Cu 5.05 0.01 -6.19; Cu -5.07 0.01 -6.19; N 5.46 -0.71 6.11; Ti 3.78 -0.71 7.34; Ti -1.28 -3.64 7.34; Ti -3.81 0.74 7.34; Cu -0.01 -1.46 -8.24; Cu -1.28 0.75 -8.24; Cu 1.25 0.74 -8.28; Ti -3.81 -2.18 7.34; N -0.44 0.75 8.57; Cu 2.50 -1.45 -8.24; Cu -0.03 2.93 -8.24; Cu -2.56 -1.45 -8.24; N 2.09 -0.72 8.57; N -0.44 -2.18 8.57; Cu 1.25 -3.63 -8.23; N 2.09 2.20 8.57; Cu 2.52 2.92 -8.24; Cu 3.78 0.75 -8.24; N -2.97 -0.72 8.57; Cu -1.28 -3.64 -8.28; Cu -3.81 0.74 -8.28; N -0.44 3.66 8.57; N -2.97 2.20 8.57; Ti -6.34 -0.72 7.34; N 4.62 0.75 8.57; Cu 5.04 -1.46 -8.23; Ti 0.41 -0.72 9.89; Ti 0.40 2.20 9.89; Ti -2.13 0.75 9.89; N -5.49 0.75 8.57; Cu -1.28 -0.72 -10.18; Ti 2.93 0.75 9.89; Ti -2.13 -2.18 9.89; Cu 1.22 -0.72 -10.33; Cu 0.00 1.49 -10.33; Ti 2.93 -2.18 9.89; Ti 0.40 -3.63 9.89; Cu 2.52 1.45 -10.33; Cu -2.54 1.45 -10.33; Cu -0.01 -2.93 -10.33; Cu 3.77 -0.72 -10.18; N -1.28 -0.72 10.84; Ti -4.65 -0.72 9.89; Cu 2.52 -2.89 -10.33; Cu -2.53 -2.89 -10.33; Cu -3.83 -0.72 -10.33; N 1.25 0.74 10.97; N 1.25 -2.18 10.98; N -1.28 2.20 10.98; Ti 5.47 -0.72 9.89; N 3.77 -0.72 10.84; N -1.28 -3.64 10.97; N -3.81 0.74 10.97; N -3.81 -2.18 10.98; Cu -6.34 -0.72 -10.18; Cu 6.28 -0.72 -10.33; N -6.34 -0.72 10.84"}, "run_times": ["relaxations with the learned potential PET-MAD, which propose the guest's sites, 3 runs (108 to 147 atoms): 93 to 248 s each on 16 vCPUs (AMD EPYC, Intel Xeon).", "r²SCAN relaxation, 10 runs (108 to 147 atoms): 95 to 1,947 s each on 8 vCPUs (AMD EPYC, Intel Xeon).", "r²SCAN single point, with a search for lower electronic states, in the DFT code (108 atoms): 36 s on one H200.", "r²SCAN single point, with a search for lower electronic states, in the DFT code, 9 runs (108 to 148 atoms): 805 to 2,066 s each on 16 vCPUs (AMD EPYC, AMD EPYC 9755, Intel Xeon).", "PBEsol stresses of the perfect crystal, for its lattice, in the DFT code (1 atoms): 4 s on 16 vCPUs (AMD EPYC).", "PBEsol single point, with a search for lower electronic states, in the DFT code, 2 runs (108 to 147 atoms): 512 to 558 s each on 16 vCPUs (AMD EPYC, AMD EPYC 9755).", "PBEsol single point, with a search for lower electronic states, in the DFT code, 2 runs (108 to 147 atoms): 22 to 31 s each on one H200.", "RPBE stresses of the perfect crystal, for its lattice, in the DFT code (1 atoms): 5 s on 16 vCPUs (AMD EPYC).", "RPBE single point, with a search for lower electronic states, in the DFT code, 2 runs (108 to 147 atoms): 791 to 1,630 s each on 16 vCPUs (AMD EPYC 9755, Intel Xeon).", "RPBE single point, with a search for lower electronic states, in the DFT code, 4 runs (108 to 148 atoms): 30 to 46 s each on one H100.", "r²SCAN single point, with a search for lower electronic states, in the DFT code, 2 runs (147 atoms): 46 to 67 s each on one H100.", "RPBE single point, with a search for lower electronic states, in the DFT code, 2 runs (147 atoms): 29 to 37 s each on one H200.", "r²SCAN relaxation (147 atoms): 27 s on one H100.", "r²SCAN relaxation, 6 runs (147 to 148 atoms): 286 to 1,164 s each on 16 vCPUs (AMD EPYC, Intel Xeon).", "PBEsol single point, with a search for lower electronic states, in the DFT code, 4 runs (147 to 148 atoms): 38 to 44 s each on one H100."]}